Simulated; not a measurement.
{"material": "amorphous SiO₂/largely crystalline HfO₂ with an oxide layer of 50% Dy and 50% Lu", "family": "dipole layers between amorphous silica and largely crystalline hafnia", "design": {"dopant": "Lu", "codopant": "Dy", "share": 50}, "added_cations_1e14_per_cm2": {"Dy": 3.63, "Lu": 3.63}, "method": "Learned potentials made this structure. NEP89 quenched the two films, and PET-MAD relaxed them, and then, with every mass set to 25 u, melted the middle of the stack at 5000 K, held it at 3200 K for 4.5 ps, cooled it to 1400 K in 9 ps and then to 100 K, and relaxed it. r²SCAN in our DFT code at 500 eV (PAW, Γ point, dipole correction) then relaxed it for up to 12 steps, towards 0.12 eV/Å. Atoms tagged 0 stayed where the potentials put them, and those tagged 2 moved as one body. The undoped stacks' and crystalline oxides' values were calculated beforehand in our DFT code, with the same PAW files. A threshold shift is the vacuum step of a blank, which is the same stack with a layer of HfO₂, less this stack's. The learned potential is poor for open 4f shells, so it melted Y in place of Dy, and only the DFT relaxation tells the two apart. There Dy is trivalent, with its 4f electrons held in the core, so their levels are left out of the gap.", "check_against_measurements": "This method missed its check: for six elements, differences between mean shifts were 0.32 V off, where 0.25 was allowed and predicting no change gives 0.44. That supports a large change's direction, and not its size. The other quantities are unchecked. Measured with Dy alone, in other stacks: about −0.25 V from a 1 nm cap, of which an unknown share reached the interface (Van Elshocht et al., Journal of Vacuum Science and Technology B 27, 209, 2009). No measured shift was compared for Lu.", "limits": "There is no silicon channel, gate metal or fixed charge, and the layer was put at the interface by hand. The potentials have no explicit long-range electrostatics. PET-MAD's energies favour large dipoles more than r²SCAN's do, so it probably exaggerates differences between layers. The slab's free faces can set its gap. The melt's height is fixed by an assumed volume for each oxide, which the added thickness mostly repeats.", "note": "This is one small glass. Its step scatters from glass to glass by 0.6 to 1.2 V, depending on the layer, so only the mean of many is a prediction. A state's shares are as our DFT code divides it among the atoms, and another division would give other shares.", "caution": "Some of these results are doubtful; see the notes after them.", "zero_of_the_shifts": "The blank only adds HfO₂ to HfO₂, which should shift nothing, yet its vacuum step lies 0.26 ± 0.05 V from that of the stack with no layer, for an unknown cause. So the zero of these shifts is unsure by about that much, and those from the blank were mostly more negative than the measured ones.", "threshold_shift_of_all_cells_V": {"mean": -0.386, "standard_error": 0.072, "cells": 128, "mean_from_the_stack_with_no_layer": -0.121}, "r2SCAN": {"vacuum_step_hafnia_less_silica_eV": -1.047, "slab_gap_eV": 3.604, "highest_filled_state_shares": {"Si": 0.02, "O": 0.95, "Hf": 0.02, "Dy": 0.01, "Lu": 0.0}, "lowest_empty_state_shares": {"Si": 0.05, "O": 0.54, "Hf": 0.03, "Dy": 0.05, "Lu": 0.33}, "threshold_shift_V": -0.928, "largest_force_left_eV_per_angstrom": 0.117, "dopants": {"Dy": {"effective_coordination_number": 5.03, "oxygen_bond_angstrom": 2.269, "share_of_its_oxygens_on_Si": 0.56, "share_of_its_oxygens_on_Hf": 0.33}, "Lu": {"effective_coordination_number": 4.52, "oxygen_bond_angstrom": 2.145, "share_of_its_oxygens_on_Si": 0.38, "share_of_its_oxygens_on_Hf": 0.5}}, "Si_O_Si_bridges": 42, "oxygens_on_one_Si": 12, "O_O_bonds": 0}, "structure_from_the_learned_potentials": {"cell_angstrom": [10.5, 10.5, 29.0], "elements": "Si Si O O O Si O Si Si O O Si O O Si O O O O O O Si O O Si Si Si Si O O O Si O O O O Si O Si O O O O O Si O O O Si O O Si O Si O O Si O O O Si O Si O O O O O Si O Si O O O O Hf O Hf O Hf O O Hf O Hf Hf O O Hf O O O Hf O Hf O Hf O O O Hf O Hf O Hf Hf O Hf O O O O O O O O O O O O Hf O O O O Hf Hf O O Hf O O O Hf Hf Hf O Hf O O Hf O O O O O Dy O O Dy Lu O O O Dy O O O Lu Lu O Dy Lu O", "tags": "01101100010001111011011010111101100111011111110010010011101000001100010021211111222212222112121221111122111221211121212122121212122221222111221111111111111111111111", "positions_angstrom": [[5.265, 9.789, 6.13], [7.522, 5.81, 9.235], [8.576, 5.145, 10.347], [4.364, 3.748, 6.535], [6.7, 6.796, 10.194], [2.646, 5.371, 13.848], [2.082, 4.79, 7.185], [4.171, 7.804, 8.143], [0.012, 1.104, 6.857], [3.25, 9.794, 11.769], [4.382, 6.175, 7.862], [0.307, 8.926, 5.865], [2.952, 1.602, 7.34], [0.146, 0.263, 15.022], [9.482, 8.965, 11.075], [6.835, 0.645, 12.316], [0.571, 3.033, 13.581], [5.263, 8.869, 7.507], [0.048, 3.471, 11.056], [2.311, 1.29, 15.894], [6.665, 4.502, 8.655], [3.787, 8.378, 11.212], [1.814, 2.938, 9.059], [0.81, 10.486, 5.968], [1.678, 10.293, 15.396], [8.231, 9.89, 6.102], [1.178, 6.983, 11.806], [4.489, 3.265, 12.227], [1.314, 6.103, 13.197], [1.142, 1.131, 11.79], [0.596, 0.721, 8.355], [6.223, 1.306, 13.702], [0.432, 8.458, 11.714], [3.448, 6.298, 5.494], [4.139, 8.991, 5.204], [5.155, 0.412, 14.526], [2.676, 0.749, 11.423], [7.38, 2.204, 10.202], [2.056, 1.378, 8.673], [2.711, 7.22, 11.436], [9.353, 8.174, 9.687], [0.502, 6.032, 10.707], [3.636, 1.918, 11.98], [8.948, 10.479, 10.678], [10.14, 4.766, 10.222], [9.096, 1.835, 12.354], [1.498, 8.148, 5.074], [10.365, 4.466, 8.662], [0.143, 2.37, 12.22], [6.758, 9.815, 5.443], [2.825, 8.132, 7.285], [6.194, 3.198, 9.565], [8.307, 6.558, 7.954], [2.994, 7.885, 5.677], [4.131, 8.281, 9.66], [2.838, 0.627, 9.814], [8.038, 1.186, 11.303], [8.932, 0.849, 6.494], [7.298, 2.212, 18.133], [9.318, 9.075, 5.176], [3.603, 5.219, 6.755], [0.397, 2.699, 6.746], [4.455, 2.186, 7.141], [5.073, 0.924, 6.304], [5.613, 2.81, 13.369], [2.41, 4.503, 15.224], [5.297, 2.321, 8.54], [10.45, 8.149, 7.284], [1.056, 3.74, 7.855], [5.018, 8.118, 12.221], [9.045, 8.014, 8.113], [8.076, 9.159, 7.535], [2.069, 5.707, 23.866], [4.381, 10.299, 17.971], [9.065, 5.707, 23.863], [9.023, 8.674, 18.429], [5.26, 3.232, 16.523], [3.739, 6.171, 19.84], [8.827, 8.684, 16.282], [7.346, 0.736, 19.757], [9.058, 2.897, 23.922], [2.064, 0.456, 23.872], [0.316, 1.748, 23.5], [0.32, 0.495, 21.917], [9.148, 3.394, 18.482], [9.071, 9.586, 22.403], [9.07, 0.458, 23.874], [0.315, 3.221, 22.114], [3.817, 6.997, 23.498], [9.256, 3.489, 16.416], [7.265, 9.895, 18.278], [5.566, 8.146, 23.926], [7.303, 6.015, 19.764], [5.562, 0.456, 23.859], [1.814, 8.592, 18.45], [7.324, 0.489, 21.916], [2.068, 4.334, 22.395], [8.99, 7.183, 19.968], [1.938, 7.133, 20.071], [2.067, 1.901, 20.16], [5.61, 3.362, 18.659], [5.498, 9.824, 20.246], [9.062, 4.332, 22.397], [7.303, 5.743, 21.916], [0.226, 6.076, 19.796], [3.878, 0.715, 19.798], [7.269, 4.68, 18.179], [5.56, 4.336, 22.399], [2.069, 2.899, 23.923], [6.564, 5.324, 15.248], [2.067, 8.149, 23.924], [0.158, 9.957, 18.345], [2.169, 9.878, 20.068], [3.759, 2.264, 18.335], [7.321, 8.467, 22.114], [0.491, 2.206, 18.145], [5.562, 5.704, 23.877], [7.304, 7.37, 18.128], [3.805, 0.487, 21.911], [9.024, 4.626, 20.193], [5.568, 9.578, 22.395], [5.559, 2.897, 23.923], [3.66, 7.663, 18.387], [3.818, 8.463, 22.106], [9.102, 1.9, 19.898], [3.812, 1.747, 23.492], [2.077, 3.39, 18.817], [3.814, 3.211, 22.098], [5.574, 4.626, 20.25], [7.316, 6.996, 23.5], [0.32, 8.467, 22.104], [0.321, 5.744, 21.911], [7.309, 3.217, 22.104], [0.317, 0.787, 19.789], [0.32, 7.0, 23.494], [2.068, 9.585, 22.397], [3.821, 5.74, 21.914], [5.544, 8.587, 18.438], [3.785, 4.84, 18.251], [5.568, 7.14, 19.938], [7.312, 1.75, 23.494], [9.072, 8.147, 23.926], [2.135, 4.643, 20.328], [5.298, 7.769, 16.415], [7.477, 1.469, 14.735], [1.982, 9.235, 16.589], [4.478, 8.66, 14.407], [0.422, 4.65, 18.37], [3.686, 6.527, 14.368], [4.459, 5.461, 16.152], [4.305, 1.261, 16.413], [9.01, 9.883, 20.25], [0.215, 7.398, 18.178], [3.53, 4.45, 12.769], [8.654, 9.872, 14.533], [8.519, 8.58, 12.315], [5.604, 1.874, 20.044], [2.603, 9.729, 14.23], [7.27, 3.404, 15.794], [7.281, 7.194, 15.957], [5.299, 3.679, 10.869], [0.69, 2.789, 15.619], [6.891, 7.289, 12.238], [6.859, 8.322, 14.226]]}, "structure_after_r2SCAN": {"cell_angstrom": [10.5, 10.5, 29.0], "elements": "Si Si O O O Si O Si Si O O Si O O Si O O O O O O Si O O Si Si Si Si O O O Si O O O O Si O Si O O O O O Si O O O Si O O Si O Si O O Si O O O Si O Si O O O O O Si O Si O O O O Hf O Hf O Hf O O Hf O Hf Hf O O Hf O O O Hf O Hf O Hf O O O Hf O Hf O Hf Hf O Hf O O O O O O O O O O O O Hf O O O O Hf Hf O O Hf O O O Hf Hf Hf O Hf O O Hf O O O O O Dy O O Dy Lu O O O Dy O O O Lu Lu O Dy Lu O", "tags": "01101100010001111011011010111101100111011111110010010011101000001100010021211111222212222112121221111122111221211121212122121212122221222111221111111111111111111111", "positions_angstrom": [[5.265, 9.789, 6.13], [7.504, 5.82, 9.22], [8.544, 5.156, 10.344], [4.364, 3.748, 6.535], [6.657, 6.804, 10.153], [2.569, 5.302, 13.804], [2.082, 4.79, 7.185], [4.171, 7.804, 8.143], [0.012, 1.104, 6.857], [3.125, 9.727, 11.728], [4.382, 6.175, 7.862], [0.307, 8.926, 5.865], [2.952, 1.602, 7.34], [0.05, 0.188, 14.93], [9.465, 8.947, 11.072], [6.762, 0.608, 12.246], [0.51, 3.007, 13.542], [5.263, 8.869, 7.507], [-0.027, 3.433, 11.028], [2.198, 1.226, 15.792], [6.665, 4.502, 8.655], [3.729, 8.34, 11.2], [1.815, 2.938, 9.058], [0.81, 10.486, 5.968], [1.574, 10.225, 15.308], [8.231, 9.89, 6.102], [1.145, 6.95, 11.79], [4.436, 3.204, 12.206], [1.241, 6.053, 13.172], [1.088, 1.105, 11.745], [0.596, 0.721, 8.355], [6.148, 1.234, 13.646], [0.413, 8.427, 11.7], [3.448, 6.298, 5.494], [4.139, 8.991, 5.204], [5.063, 0.349, 14.448], [2.625, 0.708, 11.406], [7.373, 2.203, 10.182], [2.056, 1.378, 8.673], [2.682, 7.152, 11.413], [9.342, 8.157, 9.686], [0.472, 6.004, 10.692], [3.605, 1.839, 11.997], [8.902, 10.446, 10.654], [10.102, 4.748, 10.214], [9.04, 1.791, 12.336], [1.498, 8.148, 5.074], [10.365, 4.466, 8.662], [0.082, 2.333, 12.19], [6.758, 9.815, 5.443], [2.825, 8.132, 7.285], [6.185, 3.196, 9.562], [8.307, 6.558, 7.954], [2.994, 7.885, 5.677], [4.104, 8.269, 9.656], [2.847, 0.634, 9.803], [7.992, 1.154, 11.274], [8.932, 0.849, 6.494], [7.164, 2.227, 18.028], [9.318, 9.075, 5.176], [3.603, 5.219, 6.755], [0.397, 2.699, 6.746], [4.455, 2.186, 7.141], [5.073, 0.924, 6.304], [5.569, 2.76, 13.345], [2.328, 4.441, 15.182], [5.297, 2.321, 8.54], [10.45, 8.149, 7.284], [1.056, 3.74, 7.855], [4.963, 8.103, 12.209], [9.045, 8.014, 8.113], [8.076, 9.159, 7.535], [1.924, 5.77, 23.779], [4.241, 10.302, 17.882], [8.92, 5.77, 23.776], [8.89, 8.695, 18.374], [5.137, 3.231, 16.426], [3.6, 6.206, 19.756], [8.711, 8.668, 16.239], [7.209, 0.769, 19.661], [8.913, 2.961, 23.835], [1.918, 0.52, 23.785], [0.171, 1.812, 23.413], [0.174, 0.558, 21.83], [9.029, 3.416, 18.391], [8.926, 9.649, 22.316], [8.924, 0.521, 23.787], [0.17, 3.284, 22.027], [3.672, 7.06, 23.412], [9.156, 3.454, 16.33], [7.119, 9.921, 18.196], [5.421, 8.21, 23.839], [7.172, 6.038, 19.686], [5.417, 0.519, 23.772], [1.672, 8.612, 18.388], [7.179, 0.553, 21.829], [1.922, 4.397, 22.308], [8.855, 7.219, 19.92], [1.789, 7.172, 19.993], [1.934, 1.954, 20.09], [5.478, 3.384, 18.574], [5.355, 9.864, 20.159], [8.917, 4.395, 22.31], [7.158, 5.806, 21.83], [0.085, 6.104, 19.711], [3.739, 0.741, 19.709], [7.13, 4.705, 18.074], [5.414, 4.4, 22.312], [1.924, 2.962, 23.836], [6.498, 5.284, 15.146], [1.922, 8.212, 23.838], [0.032, 9.979, 18.272], [2.031, 9.93, 19.989], [3.615, 2.274, 18.239], [7.176, 8.53, 22.027], [0.375, 2.222, 18.061], [5.417, 5.768, 23.79], [7.181, 7.389, 18.08], [3.66, 0.551, 21.824], [8.879, 4.661, 20.095], [5.422, 9.641, 22.308], [5.414, 2.96, 23.836], [3.529, 7.699, 18.337], [3.673, 8.526, 22.019], [8.967, 1.936, 19.796], [3.666, 1.81, 23.406], [1.955, 3.42, 18.744], [3.669, 3.274, 22.011], [5.441, 4.66, 20.156], [7.171, 7.059, 23.414], [0.174, 8.53, 22.017], [0.176, 5.807, 21.825], [7.164, 3.28, 22.017], [0.188, 0.824, 19.7], [0.174, 7.064, 23.408], [1.923, 9.648, 22.31], [3.676, 5.803, 21.828], [5.411, 8.595, 18.378], [3.673, 4.855, 18.17], [5.437, 7.172, 19.878], [7.167, 1.814, 23.408], [8.927, 8.21, 23.839], [2.0, 4.693, 20.235], [5.184, 7.685, 16.353], [7.399, 1.383, 14.684], [1.847, 9.178, 16.512], [4.388, 8.592, 14.387], [0.29, 4.67, 18.283], [3.608, 6.462, 14.302], [4.383, 5.41, 16.08], [4.185, 1.254, 16.326], [8.868, 9.934, 20.16], [0.069, 7.418, 18.108], [3.451, 4.375, 12.729], [8.575, 9.832, 14.489], [8.507, 8.559, 12.315], [5.465, 1.907, 19.95], [2.513, 9.644, 14.164], [7.166, 3.356, 15.721], [7.195, 7.138, 15.92], [5.258, 3.635, 10.86], [0.626, 2.785, 15.583], [6.85, 7.277, 12.216], [6.791, 8.267, 14.189]]}, "notes_on_the_results": {"known_limit": "Where our DFT code holds a lanthanide's 4f shell in the core, it uses pslibrary's PAW files with an added f projector. That projector was set by agreement with VASP, so a repeat in VASP isn't wholly independent. "}, "run_times": ["melt and quench of 2 cells with the learned potential PET-MAD, 64 runs (164 atoms): 3,044 to 5,144 s each on 4 vCPUs (AMD EPYC).", "r²SCAN relaxation in our DFT code, 128 runs (164 atoms): 127 to 1,263 s each on 16 vCPUs (AMD EPYC, Intel Xeon).", "HSE06 single point in our DFT code, 4 runs (164 atoms): 567 to 900 s each on 16 vCPUs (AMD EPYC)."]}